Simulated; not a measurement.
{"formula": "Ti2Pd4Zn3", "space_group": "C2/m", "property": "Bader charges", "method": {"name": "r²SCAN, with Bader's analysis of the density", "program": "our DFT code", "known_error": "In our tests on over 100 crystals, our DFT code's and VASP's mean charges of an element differed by 0.01 e in the median, and by about 0.3 e at most, in perchlorates, where our DFT code's match a calculation with all the electrons."}, "notes": ["Sites are numbered by element in the order of the structure's list, and are given only where an element's atoms differ by 0.05 e or more.", "A Bader charge is not an oxidation state: in a salt it's usually smaller, and in an alloy it also counts how the atoms share the space.", "Our own script averages the atoms' charges, and gives any maximum of the density on a bond between two like atoms of a non-metal or metalloid to those atoms.", "Electrons between the atoms, as in an electride, count as an atom's unless the density has a maximum there."], "structure": {"cell": {"a": 8.406, "b": 3.881, "c": 8.306, "beta": 105.31}, "sites": [["Ti", "4i", 0.3256, 0, 0.7801], ["Pd", "4i", 0.0151, 0, 0.3315], ["Pd", "4i", 0.3375, 0, 0.1106], ["Zn", "2a", 0, 0, 0], ["Zn", "4i", 0.3416, 0, 0.4437]], "relaxed_in": "r²SCAN", "starting_structure": "a calculated one from the Alexandria database"}, "values": {"mean_charges_e": {"Ti": 1.48, "Pd": -0.82, "Zn": 0.11}, "charges_of_unlike_sites_e": {"Zn1": 0.16, "Zn2": 0.08}, "mean_basin_volumes_Å3": {"Ti": 9.9, "Pd": 18.0, "Zn": 13.0}}, "ground_state": {"method": "r²SCAN", "program": "our DFT code", "energy_above_hull_meV_per_atom": 21, "magnetic_order": "none"}, "run_times": {"this_property": ["Our DFT code, r²SCAN single point with Bader charges (9 atoms, 768 k-points): 16 s on 16 vCPUs (AMD EPYC)."]}}